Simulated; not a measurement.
{"formula": "InBi2", "space_group": "I4/mmm", "property": "electric field gradients and quadrupole couplings", "method": {"name": "r²SCAN+rVV10", "program": "dft", "known_error": "In our tests on 74 crystals, 83 quadrupole couplings of various elements lay typically 10% from the measured ones, and within 25% four times in five, though small ones can be far off."}, "notes": ["The gradients are for atoms at rest. Vzz is the tensor's principal value of largest size. A coupling is the size of eQVzz/h, for the isotope's tabulated quadrupole moment Q (Stone, IAEA, INDC(NDS)-0833, 2021, and for Bi arXiv:2503.19488). The gradients are calculated with harder PAW data than usual, which can change the gradients at elements other than Bi by about a tenth.", "Spin–orbit coupling is left out, which can move the gradients at and beside In and Bi. In our tests it moved some heavy elements' by next to nothing, and Bi's in Bi₂Se₃ by over half."], "caution": "Some of these results are doubtful; see the notes after them.", "structure": {"cell": {"a": 3.996, "c": 11.394}, "sites": [["In", "2a", 0, 0, 0], ["Bi", "4e", 0, 0, 0.3637]], "relaxed_in": "r²SCAN+rVV10", "starting_structure": "a calculated one from the Alexandria database"}, "values": {"sites": {"In": {"Vzz_1e21_V_per_m2": 1.15, "asymmetry": 0.0, "isotope": "115In", "quadrupole_coupling_size_MHz": 21.6, "highest_NQR_line_MHz": 3.59}, "Bi": {"Vzz_1e21_V_per_m2": 17.5, "asymmetry": 0.0, "Vzz_axis": "along c (towards a neighbouring Bi)", "isotope": "209Bi", "quadrupole_coupling_size_MHz": 179, "highest_NQR_line_MHz": 29.8}}}, "ground_state": {"method": "r²SCAN+rVV10", "program": "dft", "energy_above_hull_meV_per_atom": 136, "magnetic_order": "none"}, "notes_on_the_results": {"notes": ["By Löwdin's projections, Bi's p orbital along the axis of Vzz holds 0.95 electrons, and the two across it 1.04 each on average. These counts move charge from anions to cations, so they compare only between sites with like neighbours, and to about 0.03 electron. In our tests an imbalance of under 0.2 electron followed the gradient poorly.", "At In, a coarser mesh of k-points may change the gradient by up to a quarter, or by 0.04 × 10²¹ V/m² where it is small.", "The remaining notes are on the crystal's structure and ground state.", "The crystal's relaxation moved far from the starting structure.", "Another structure of this formula, one built by analogy with a form of TlBi₂, in space group P6/mmm, lies 35 meV per atom below the crystal."]}, "run_times": {"this_property": ["r²SCAN+rVV10 single point with electric field gradients (3 atoms, 10,976 k-points, 800 eV cutoff): 30 s on 16 vCPUs (Intel Xeon).", "r²SCAN+rVV10 single point with electric field gradients (3 atoms, 4,608 k-points, 800 eV cutoff): 65 s on 4 vCPUs (Intel Xeon).", "r²SCAN+rVV10 single point (3 atoms, 2,304 k-points): 23 s on 4 vCPUs (Intel Xeon).", "Together these used 14 vCPU-minutes."]}}